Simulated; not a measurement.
{"formula": "Ba3Cu2Fe2O5Se2", "space_group": "I4/mmm", "property": "magnetic ground state among collinear orders", "method": {"name": "r²SCAN", "program": "dft", "known_error": "On insulators without a U in our tests, it told rightly whether a magnet has a net moment or is an antiferromagnet in 124 of 135, missed measured ordered moments by 0.4 μB on average, and gave an order to 9 of 22 that really have none. Its competing phases and elements may have used any of our builds. Put on one zero, their energies agreed within 0.13 meV per atom in nine of ten, but about one magnetic run in fifty ended in another state."}, "notes": ["The moments are spins alone, and a site's is that within a sphere whose radius is about 0.4 of its atom's shortest bond."], "caution": "Some of these results are doubtful; see the notes after them.", "structure": {"cell": {"a": 4.025, "c": 28.463}, "sites": [["Ba", "2a", 0, 0, 0], ["Ba", "4e", 0, 0, 0.1387], ["Cu", "4d", 0, 0.5, 0.25], ["Fe", "4e", 0, 0, 0.434], ["O", "2b", 0, 0, 0.5], ["O", "8g", 0, 0.5, 0.076], ["Se", "4e", 0, 0, 0.3017]], "relaxed_in": "r²SCAN", "starting_structure": "a calculated one from the Open Quantum Materials Database"}, "values": {"magnetic_order": "antiferromagnetic", "kind_of_order_is_decided_in_this_method": true, "net_moment_μB_per_formula_unit": 0.0, "site_moments_μB": {"Fe": [3.59, -3.59]}, "list_of_orders": [{"order": "the ground state's order (spins opposed in all of the Fe–Fe pairs at 3.82 Å, all at 4.04 Å and half at 10.85 Å)", "energy_meV_per_magnetic_atom": -315}, {"order": "spins opposed in all of the Fe–Fe pairs at 3.82 Å, half at 4.04 Å and half at 10.85 Å", "energy_meV_per_magnetic_atom": -229}, {"order": "spins opposed in none of the Fe–Fe pairs at 3.82 Å, all at 4.04 Å and half at 10.85 Å", "energy_meV_per_magnetic_atom": -219}, {"order": "spins opposed in none of the Fe–Fe pairs at 3.82 Å, half at 4.04 Å and half at 10.85 Å", "energy_meV_per_magnetic_atom": -131}, {"order": "parallel spins", "energy_meV_per_magnetic_atom": 0}]}, "ground_state": {"method": "r²SCAN", "program": "dft", "energy_above_hull_meV_per_atom": 9}, "notes_on_the_results": {"notes": ["By their coarse meshes of k-points, the list's energies can be several meV off.", "Spins are opposed in all of the Fe–Fe pairs at 3.76 Å and in all at 4.02 Å. The pairs that O bridges at over 140° are Fe–O–Fe at 3.76 Å (180°) and 4.02 Å (164°), all opposed.", "This is the lowest state found from 13 collinear starts. The list's distances and energies, per Fe, are from rougher runs with fewer k-points, on the structure relaxed from parallel spins. With the two compared states relaxed and with the full k-points, this state lies 335 meV per Fe below parallel spins. The list leaves out further states, from −129 up.", "Without a U, the gap in r²SCAN of a compound with moments on an open d shell can be several times too narrow."]}}